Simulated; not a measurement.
{"formula": "Cs2RbInO3", "space_group": "C2/m", "property": "Bader charges", "method": {"name": "r²SCAN+rVV10, with Bader's analysis of the density", "program": "our DFT code", "known_error": "In our tests on over 100 crystals, our DFT code's and VASP's mean charges of an element differed by 0.01 e in the median, and by about 0.3 e at most, in perchlorates, where our DFT code's match a calculation with all the electrons."}, "notes": ["A Bader charge is not an oxidation state: in a salt it's usually smaller, and in an alloy it also counts how the atoms share the space.", "Our own script averages the atoms' charges, and gives any maximum of the density on a bond between two like atoms of a non-metal or metalloid to those atoms.", "The remaining notes are on the crystal's structure and ground state.", "The gap in r²SCAN+rVV10 is typically 20 to 30% too narrow, by our tests."], "values": {"mean_charges_e": {"Cs": 0.8, "Rb": 0.81, "In": 1.66, "O": -1.36}, "mean_basin_volumes_Å3": {"Cs": 34.0, "Rb": 25.2, "In": 16.0, "O": 18.4}}, "structure": {"cell": {"a": 7.573, "b": 12.217, "c": 7.274, "beta": 101.8}, "sites": [["Cs", "4g", 0, 0.195, 0], ["Cs", "4h", 0, 0.268, 0.5], ["Rb", "4i", 0.3687, 0, 0.1444], ["In", "4i", 0.1718, 0, 0.6534], ["O", "4i", 0.1111, 0, 0.3549], ["O", "8j", 0.1992, 0.3646, 0.2219]], "relaxed_in": "r²SCAN+rVV10", "starting_structure": "a calculated one, made by putting other elements into a structure from the Materials Project or the Crystallography Open Database and relaxing it with the learned potential PET-OMat"}, "ground_state": {"method": "r²SCAN+rVV10", "program": "our DFT code", "energy_above_hull_meV_per_atom": 2, "magnetic_order": "none"}, "run_times": {"this_property": ["Our DFT code, r²SCAN+rVV10 single point with Bader charges (14 atoms, 120 k-points): 20 s on 16 vCPUs (Intel Xeon)."]}}